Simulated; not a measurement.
{"formula": "Gd2SCl4", "space_group": "C2/c", "property": "Bader charges", "method": {"name": "r²SCAN, with Bader's analysis of the density", "program": "our DFT code", "known_error": "In our tests on over 100 crystals, our DFT code's and VASP's mean charges of an element differed by 0.01 e in the median, and by about 0.3 e at most, in perchlorates, where our DFT code's match a calculation with all the electrons."}, "notes": ["A Bader charge is not an oxidation state: in a salt it's usually smaller, and in an alloy it also counts how the atoms share the space.", "Our own script averages the atoms' charges, and gives any maximum of the density on a bond between two like atoms of a non-metal or metalloid to those atoms.", "The remaining notes are on the crystal's structure and ground state.", "The gap of a halide in r²SCAN is typically 25 to 35% too narrow, by our tests.", "r²SCAN can choose the wrong magnetic order, or give one to a crystal that really has none."], "caution": "The crystal's structure or ground state is in some doubt; see the notes after the results.", "structure": {"cell": {"a": 15.255, "b": 6.374, "c": 6.949, "beta": 98.03}, "sites": [["Gd", "8f", 0.1076, 0.2055, 0.0777], ["S", "4e", 0, 0.9358, 0.25], ["Cl", "8f", 0.0899, 0.3992, 0.4222], ["Cl", "8f", 0.2191, 0.0809, 0.8192]], "relaxed_in": "r²SCAN", "starting_structure": "a calculated one from the Materials Project"}, "values": {"mean_charges_e": {"Gd": 2.08, "S": -1.22, "Cl": -0.73}, "mean_basin_volumes_Å3": {"Gd": 16.2, "S": 26.1, "Cl": 27.2}}, "ground_state": {"method": "r²SCAN", "program": "our DFT code", "energy_above_hull_meV_per_atom": 2, "magnetic_order": "antiferromagnetic", "kind_of_order_is_decided_in_this_method": false}, "notes_on_the_results": {"notes": ["The remaining notes are on the crystal's structure and ground state.", "Learned potentials relaxed some other structures of this formula and put them higher, and DFT didn't calculate them, so one may still be lower.", "The magnetic order is undecided, since the lowest states are too close to rank with confidence."]}, "run_times": {"this_property": ["Our DFT code, r²SCAN single point with Bader charges (14 atoms, 120 k-points, spin-polarised): 54 s on 16 vCPUs (AMD EPYC)."]}}